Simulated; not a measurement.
{"material": "amorphous Si₃N₄", "defect": "S in place of N", "method": "These results are calculated by density functional theory, in the hybrid HSE06 unless a key names another functional. The film is modelled by 6 periodic cells, with no surface, which were chosen from 32 for a low energy, a wide gap and few dangling bonds. First learned NEP potentials quenched them from the melt at about 20 K/ps and a chosen density, with springs against gas molecules, and the learned PET-MAD-S 1.6 annealed those. r²SCAN then aged each by keeping whichever of over 100 local disturbances lowered it, and r²SCAN+rVV10 relaxed it to zero stress. Plain r²SCAN then relaxed its atoms once more. Each site is a random N atom of a cell. The film only relaxes about the defect, and isn't melted or annealed with it, so an impurity that was there during growth may be bonded otherwise. Our plane-wave PAW DFT code relaxed each charge at fixed volume and spin, first in r²SCAN (500 eV) from distorted starts and from the neighbouring charges' structures, and then in HSE06 (450 eV) from the best of those, at Γ. Spin–orbit coupling and zero-point motion are left out. Charged cells have Kumagai and Oba's correction, and vertical levels that of Gake et al., both in our own code, with the film's dielectric constants from perturbation theory in r²SCAN, at Γ in one to three of its cells.", "known_error": "In our tests, mostly on vacancies, H and main-group guests in oxides and nitrides, a site's thermodynamic level in HSE06 moved by 0.05 eV in VASP at the same structures (root mean square), by 0.2 in a cell four times as large, and by 0.2 with 60% more starts, which moved a mean of six sites by 0.1. Most hardly moved, and a few by 1 eV or more. Those starts moved HSE06's vertical levels by 0.4 eV, and formation energies in both HSE06 and r²SCAN by 0.2, apart from two sites in Si₃N₄. Where we compared them, HSE06's gaps of such cells lay from about 1.5 eV under measured ones (SiO₂ and AlN) to about 1 over (Nb₂O₅), so whether a level near an edge is in a real film's gap isn't settled.", "check_against_measurements": "We found no measured level of an identified defect in an amorphous nitride. In HSE06, eleven vertical levels in amorphous oxides were 0.9 eV from measured absorption, photoemission and detrapping energies (root mean square), which misses our bar of 0.6, though an absorption also has the attraction that these leave out. The error in a change was 1.2 eV, against 2.1 for predicting none. HSE06's thermodynamic levels in two silicate glasses failed against redox potentials in melts: under 80% of pairs were in order, and changes were worse than predicting none. A melt compensates each charge and these cells don't, and the errors follow the defect's charge, by about 1 eV for each unit.", "warnings": ["Some of these results are doubtful; see the notes after them."], "definitions": "A level is the Fermi level at which two relaxed charges are equal in energy, whatever barrier lies between them. A vertical level keeps the atoms of its first charge, and has no attraction between electron and hole. Each method's edges are its own highest filled and lowest empty levels of the same cell with nothing added. They can be tail states, and they and the film's own traps can lie on the miscoordinated atoms that a fast quench leaves. U is the level at which a charge gains an electron less that at which it loses one. It is given only at sites where every carrier is on or beside the defect, so its mean needn't be the difference of the mean levels. A carrier counts as spread if under about half of it lies in a sphere of 15 atoms' volume. So small a cell can't hold a shallow, hydrogen-like state. A state with no unpaired electron is spin-restricted. Each method has its own state of each charge, which is the lowest that it found, except that one with a spread carrier has to be 0.7 eV lower to count, and one with a carrier trapped elsewhere 0.5 eV. Charges that weren't tried can be lower, as the film itself can trap further carriers. A bond is any contact within 0.45 Å of the covalent radii's sum that no third atom bridges at over 80°. Formation energies have the Fermi level at the method's own valence edge, and exchange atoms with orthorhombic S₈ and N₂ molecules. They leave out what the glass itself gained, where undoing the defect shows a gain. An atom's spin or share is that in its Voronoi cell.", "charges_tried": ["+2", "+1", "0", "−1"], "site": "1 of 6", "place_angstrom": [4.15, 0.78, 2.23], "bonds_of_the_N_that_was_there_in_r2scan": "Si at 1.73, Si at 1.79, Si at 1.81 Å", "the_host_cells_atoms_by_number_of_bonds_in_r2scan": {"N": {"2": 2, "3": 59, "4": 3}, "Si": {"4": 47, "5": 1}}, "structure_before_relaxing_made_from_the_r2scan_host": {"lattice_angstrom": [[10.575, -0.064, 0.261], [-0.064, 10.598, 0.263], [0.263, 0.264, 11.013]], "positions_angstrom": {"N1": [5.86, 10.84, 11.1], "N2": [1.04, 10.21, 10.11], "N3": [1.37, 6.85, 0.72], "N4": [6.43, 2.37, 1.78], "N5": [6.8, 9.66, 8.43], "N6": [8.39, 6.2, 10.45], "N7": [9.11, 1.7, 3.11], "N8": [3.41, 5.21, 10.64], "N9": [2.42, 2.71, 6.55], "N10": [6.67, 8.37, 11.04], "N11": [2.14, 8.82, 8.37], "N12": [4.31, 4.57, 7.54], "N13": [10.57, 7.93, 3.21], "N14": [2.46, 6.14, 8.75], "N15": [5.8, 4.85, 0.33], "N16": [7.61, 4.13, 3.67], "N17": [10.26, 10.36, 1.89], "N18": [6.0, 1.8, 7.98], "N19": [4.03, 0.7, 6.29], "N20": [7.78, 2.88, 6.27], "N21": [1.61, 2.52, 3.01], "N22": [7.38, 2.46, 10.07], "N23": [0.66, 5.0, 5.82], "N24": [8.38, 9.47, 3.97], "N25": [6.26, 0.21, 5.34], "N26": [8.85, 6.24, 7.53], "N27": [10.48, 2.3, 5.57], "N28": [8.78, 1.52, 8.12], "N29": [8.35, 6.68, 4.36], "N30": [3.2, 0.76, 8.81], "N31": [2.04, 1.33, 0.42], "N32": [7.31, 10.53, 1.84], "N33": [10.16, 8.44, 5.83], "N34": [1.06, 0.19, 6.83], "N35": [1.49, 5.61, 3.24], "N36": [4.04, 6.52, 1.69], "N37": [0.43, 5.0, 10.42], "N38": [5.37, 7.15, 4.33], "N39": [10.44, 2.09, 10.45], "N40": [3.53, 3.65, 1.97], "N41": [6.86, 6.54, 2.11], "N42": [10.54, 3.8, 8.13], "N43": [7.3, 8.27, 6.18], "N44": [0.49, 6.99, 7.58], "N45": [6.46, 5.39, 5.93], "N46": [9.54, 5.72, 2.01], "N47": [3.12, 4.54, 4.73], "N48": [3.68, 8.89, 10.78], "N49": [2.29, 3.32, 9.22], "N50": [8.63, 10.54, 10.34], "N51": [7.07, 4.43, 8.45], "N52": [9.64, 9.11, 8.41], "N53": [4.94, 8.86, 2.1], "N54": [4.69, 2.59, 10.42], "N55": [8.99, 0.14, 5.95], "N56": [5.3, 2.98, 5.49], "N57": [2.66, 7.0, 5.89], "N58": [3.76, 9.32, 4.57], "N59": [6.28, 6.78, 8.38], "N60": [2.3, 9.06, 2.24], "N61": [4.75, 8.52, 6.75], "N62": [8.3, 3.71, 0.99], "N63": [0.56, 10.64, 4.13], "Si64": [5.8, 1.62, 9.67], "Si65": [0.72, 9.53, 2.73], "Si66": [7.63, 9.87, 5.49], "Si67": [2.42, 4.09, 3.21], "Si68": [3.72, 9.75, 2.94], "Si69": [4.95, 8.96, 0.35], "Si70": [2.12, 7.3, 7.59], "Si71": [2.7, 9.78, 9.67], "Si72": [0.77, 0.85, 11.01], "Si73": [4.17, 4.9, 0.93], "Si74": [7.39, 2.81, 8.03], "Si75": [10.58, 10.13, 5.98], "Si76": [6.89, 6.89, 5.23], "Si77": [8.92, 1.62, 9.87], "Si78": [9.34, 8.07, 4.35], "Si79": [0.84, 3.38, 6.35], "Si80": [9.26, 5.02, 0.46], "Si81": [5.87, 5.29, 7.54], "Si82": [10.4, 5.42, 7.49], "Si83": [5.35, 7.23, 2.63], "Si84": [7.79, 5.95, 8.82], "Si85": [7.97, 2.89, 2.5], "Si86": [0.63, 3.56, 9.45], "Si87": [6.81, 3.87, 5.22], "Si88": [6.26, 8.34, 7.6], "Si89": [1.91, 5.74, 4.95], "Si90": [9.7, 7.76, 7.34], "Si91": [5.56, 1.5, 6.33], "Si92": [8.32, 10.19, 8.65], "Si93": [6.71, 3.36, 0.37], "Si94": [8.81, 0.06, 2.5], "Si95": [3.34, 4.7, 8.97], "Si96": [7.46, 9.94, 11.36], "Si97": [8.1, 5.7, 3.0], "Si98": [3.16, 2.06, 9.98], "Si99": [0.45, 6.52, 2.19], "Si100": [6.74, 6.39, 0.4], "Si101": [1.89, 6.0, 10.43], "Si102": [9.05, 1.78, 6.37], "Si103": [2.88, 2.01, 1.82], "Si104": [3.81, 3.69, 6.05], "Si105": [0.2, 1.76, 3.68], "Si106": [4.66, 10.0, 5.84], "Si107": [2.61, 1.06, 7.12], "Si108": [0.65, 9.73, 8.48], "Si109": [2.79, 7.73, 1.17], "Si110": [4.08, 7.78, 5.33], "Si111": [5.81, 0.81, 1.54], "S112": [4.15, 0.78, 2.23]}}, "gap_in_hse06_ev": 4.44, "gap_in_r2scan_ev": 3.48, "levels": [{"charges": "+2/+1", "above_valence_edge_in_hse06_ev": 0.1, "below_conduction_edge_in_hse06_ev": 4.33, "above_valence_edge_in_r2scan_ev": -0.36, "notes_on_hse06": ["Here a carrier lies mainly on the film's atoms beyond the defect's first neighbours at charge +2, in a trap that the film has anyway or that the defect made."]}, {"charges": "+1/0", "above_valence_edge_in_hse06_ev": 2.77, "below_conduction_edge_in_hse06_ev": 1.67, "above_valence_edge_in_r2scan_ev": 2.04, "notes_on_hse06": ["Here the spin changes on the atoms beside the S, and hardly on the S itself."]}, {"charges": "0/−1", "above_valence_edge_in_hse06_ev": 3.0, "below_conduction_edge_in_hse06_ev": 1.44, "above_valence_edge_in_r2scan_ev": 2.37, "notes_on_hse06": ["Here the spin changes on the atoms beside the S, and hardly on the S itself."]}], "vertical_levels": [{"from_charge": "+1", "to_charge": "0", "above_valence_edge_in_hse06_ev": 3.89, "below_conduction_edge_in_hse06_ev": 0.55}, {"from_charge": "0", "to_charge": "+1", "above_valence_edge_in_hse06_ev": 1.5, "below_conduction_edge_in_hse06_ev": 2.94}, {"from_charge": "0", "to_charge": "−1", "above_valence_edge_in_hse06_ev": 4.24, "below_conduction_edge_in_hse06_ev": 0.2}], "u_by_charge_in_hse06_ev": {"0": 0.23}, "states_in_hse06": [{"charge": "+2", "unpaired_electrons": 1, "carriers": "some trapped elsewhere in the film", "lowest_of_the_charges_tried_at_fermi_levels": "below 0.10 eV", "formation_energy_in_r2scan_ev": 0.78, "correction_included_in_hse06_ev": 0.96, "bonds_of_the_added_S": "Si at 2.12, Si at 2.24, Si at 2.25 Å", "atoms_with_most_spin": [{"atom": "N14", "spin": 0.49, "from_the_added_atom_angstrom": 7.2, "bonds": "Si at 1.74, Si at 1.76, Si at 1.77 Å"}, {"atom": "N8", "spin": 0.35, "from_the_added_atom_angstrom": 5.2, "bonds": "Si at 1.70, Si at 1.75, Si at 1.76 Å"}], "unpaired_electrons_tried_in_either_method": [1], "starts": {"HSE06": 2, "r²SCAN": 11}, "largest_force_ev_per_angstrom": 0.033, "relaxed_positions_of_atoms_that_moved_over_0.15_angstrom": {"N21": [1.44, 2.67, 2.95], "N40": [3.33, 3.8, 1.83], "N58": [3.73, 9.21, 4.67], "Si68": [3.67, 9.57, 3.06], "Si103": [2.58, 2.24, 1.7], "Si111": [6.03, 0.8, 1.45], "S112": [4.2, 1.04, 2.72]}}, {"charge": "+1", "unpaired_electrons": 0, "lowest_of_the_charges_tried_at_fermi_levels": "above 0.10 eV and below 2.77 eV", "formation_energy_in_r2scan_ev": 0.42, "correction_included_in_hse06_ev": 0.31, "bonds_of_the_added_S": "Si at 2.12, Si at 2.23, Si at 2.26 Å", "unpaired_electrons_tried_in_either_method": [0], "starts": {"HSE06": 1, "r²SCAN": 7}, "largest_force_ev_per_angstrom": 0.037, "relaxed_positions_of_atoms_that_moved_over_0.15_angstrom": {"N21": [1.44, 2.67, 2.96], "N40": [3.38, 3.77, 1.91], "N58": [3.73, 9.21, 4.67], "Si68": [3.68, 9.56, 3.06], "Si103": [2.58, 2.24, 1.71], "Si111": [6.03, 0.8, 1.45], "S112": [4.2, 1.02, 2.71]}}, {"charge": "0", "unpaired_electrons": 1, "carriers": "on or beside the defect", "lowest_of_the_charges_tried_at_fermi_levels": "above 2.77 eV and below 3.00 eV", "formation_energy_in_r2scan_ev": 2.46, "bonds_of_the_added_S": "Si at 2.10, Si at 2.14, Si at 2.40 Å", "atoms_with_most_spin": [{"atom": "Si111", "spin": 0.48, "from_the_added_atom_angstrom": 2.4, "bonds": "N at 1.71, N at 1.75, N at 1.97, S at 2.40 Å"}, {"atom": "S112", "spin": 0.14}], "unpaired_electrons_tried_in_either_method": [1], "starts": {"HSE06": 2, "r²SCAN": 12}, "largest_force_ev_per_angstrom": 0.012, "relaxed_positions_of_atoms_that_moved_over_0.15_angstrom": {"N21": [1.33, 2.75, 2.93], "N32": [7.6, 10.45, 1.65], "N35": [1.47, 5.76, 3.29], "N40": [3.31, 3.77, 1.9], "Si67": [2.31, 4.21, 3.2], "Si68": [3.69, 9.62, 3.04], "Si96": [7.53, 9.9, 11.21], "Si103": [2.51, 2.23, 1.75], "Si111": [6.14, 0.65, 1.68], "S112": [4.03, 1.1, 2.74]}}, {"charge": "−1", "unpaired_electrons": 0, "carriers": "on or beside the defect", "lowest_of_the_charges_tried_at_fermi_levels": "above 3.00 eV", "formation_energy_in_r2scan_ev": 4.83, "correction_included_in_hse06_ev": 0.1, "bonds_of_the_added_S": "Si at 2.07, Si at 2.14 Å", "shortest_new_or_shortened_unbridged_contacts_between_the_films_cations": ["Si68–Si111 at 2.56 Å"], "unpaired_electrons_tried_in_either_method": [0, 2], "starts": {"HSE06": 2, "r²SCAN": 26}, "largest_force_ev_per_angstrom": 0.042, "relaxed_positions_of_atoms_that_moved_over_0.15_angstrom": {"N21": [1.11, 2.9, 2.85], "N32": [7.47, 10.41, 1.72], "N35": [1.45, 5.81, 3.3], "N40": [3.22, 3.76, 1.87], "N53": [4.84, 8.68, 2.0], "N58": [3.95, 9.25, 4.54], "Si67": [2.22, 4.25, 3.17], "Si68": [3.91, 9.88, 2.94], "Si103": [2.4, 2.22, 1.82], "Si105": [0.02, 1.86, 3.68], "Si111": [5.94, 0.59, 1.69], "S112": [3.32, 1.19, 3.37]}}], "notes_on_the_results": {"warnings": ["In Si₃N₄, in both HSE06 and r²SCAN, a longer search lowered a few sites of defects in place of N by 2 eV or more, as the network rebonded about them, so these formation energies are the least settled."]}}